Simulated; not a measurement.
{"formula": "Ba2LuS3Br", "space_group": "P4/nmm", "property": "band gap", "method": {"name": "HSE06, without phonons or spin–orbit coupling, but for the values that name the coupling", "program": "dft", "known_error": "In our tests on 150 semiconductors to which it gave 1 to 4 eV, HSE06 missed the measured gap by 0.3 eV on average, and was up to about 1 eV too narrow in ionic ones."}, "structure": {"origin_choice": 2, "cell": {"a": 5.045, "c": 16.414}, "sites": [["Ba", "2c", 0.25, 0.25, 0.109], ["Ba", "2c", 0.25, 0.25, 0.371], ["Lu", "2c", 0.25, 0.25, 0.7707], ["S", "2c", 0.25, 0.25, 0.9232], ["S", "4f", 0.75, 0.25, 0.255], ["Br", "2c", 0.25, 0.25, 0.571]], "relaxed_in": "r²SCAN+rVV10", "starting_structure": "a calculated one, made by putting other elements into a structure from the Materials Project or the Crystallography Open Database and relaxing it with the learned potential PET-OMat"}, "values": {"band_gap_eV": 3.31, "gap_type": "indirect", "valence_top_at": "A", "conduction_bottom_at": "Γ", "least_direct_gap_eV": 3.56, "least_direct_gap_at": "Γ", "band_gap_with_spin_orbit_eV": 3.31}, "ground_state": {"method": "r²SCAN+rVV10", "program": "dft", "energy_above_hull_meV_per_atom": 35, "band_gap_eV": 2.76, "magnetic_order": "none"}, "notes_on_the_results": {"notes": ["Spin–orbit coupling doesn't change the gap in r²SCAN on this structure, and so is taken not to change HSE06's."]}, "run_times": {"this_property": ["HSE06 single point with band energies (14 atoms, 36 k-points, bands at 2 k-points): 34 s on 16 vCPUs (Intel Xeon).", "r²SCAN single point, 2 runs (14 atoms): 20 s (32 k-points) and 41 s (128 k-points) on 4 vCPUs (Intel Xeon).", "r²SCAN single point with band energies, 2 runs (14 atoms, 32 k-points): 23 s (bands at 6 k-points) and 38 s (bands at 24 k-points) on 4 vCPUs (Intel Xeon).", "r²SCAN+SOC single point with band energies (14 atoms, 32 k-points, with a search for the band edges over many further k-points): 13 s on 16 vCPUs (AMD EPYC).", "Together these used 21 vCPU-minutes.", "Of these, the runs added for a study of the band edges with spin–orbit coupling (methods run: r²SCAN, r²SCAN+SOC) used 12 vCPU-minutes.", "A calculation may also rest on runs that weren't added for it."]}}